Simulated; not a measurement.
{"what": "The passage of one Mo atom through graphene with a six-atom hole (one ring) whose 6 rim atoms are replaced by O.", "series": ["Metals through graphene with a six-atom hole (one ring) whose 6 rim atoms are replaced by O (the metal changes)", "Mo through openings in graphene (the opening changes)"], "method": "Plane-wave PAW DFT in our DFT code, with a smooth cutoff about 540 eV, Gaussian smearing of 0.05 eV, a dipole correction and a search for lower electronic states at each minimum and top. Structures, and every value that names no other method, are from r²SCAN+rVV10 on a shifted 2×2 k-mesh, at its own lattice constant. The values of HSE06+rVV10, rev-vdW-DF2, RPBE are single points at those structures, and not their own minima or saddles. HSE06's rVV10 has our DFT code's own fitted damping. RPBE has no dispersion. Each value under energies includes the change that r²SCAN+rVV10 gave on a shifted 4×4 k-mesh. The periodic cell is neutral, with one guest, and the sheet free-standing, with no substrate, metal film or field. Energies are static, with no zero-point or thermal terms, and with collinear spin and no spin–orbit coupling.", "search": "The learned potential PET-MAD-S 1.6 proposed the structures: it dropped the atom on up to ten spots of each face (or of one, where they're alike) and put it at 16 random places in the sheet, all within 3.4 Å of the defect's middle, and relaxed 6 ways through, of which 1 had its minima relaxed in DFT. The minima and tops given here were then relaxed in r²SCAN+rVV10, with every atom free and the cell fixed, the tops by a climbing elastic band. The atom was also dropped into the widest channel, and straight over the potential's best landing, in r²SCAN+rVV10 itself. The path is the lowest over all those hops, which may be joined through copies by symmetry. Hops that looked far lower than the highest weren't climbed. No path was tried on which the atom stays behind in place of one of the sheet's, so a lower route may exist. The hops include a band down the opening's middle, which r²SCAN+rVV10 climbed with no proposal.", "lab_check": "The barriers are unchecked, as we found no measured one for a metal's passage through a known opening. Against related measurements, mostly on supported sheets or bulk crystals, r²SCAN+rVV10 missed two of our marks. Taking a top under the free atom's energy plus 0.3 eV as passable, it gave 4 of 5 reported outcomes (3 of them inferred with DFT's help), but not the only one that was blocked, Au at bilayer silica. For K on graphene it gave a binding 46% (0.46 eV) stronger, and a height just over 7% lower, than those on graphite, against marks of 25% and 7%. It met our marks on 6 bond lengths in graphene's holes (1.2% off on average; 4 are EXAFS fits of N-doped carbon powders) and on adatoms' sites and magnetism (5 of 6 right, but not Co's site).", "known_errors": "The search can miss a lower path or minimum. A second one, with other random starts and twice the effort, moved 5 of 58 random cases' barriers by over 0.1 eV: one down by 0.4 eV (53%), and four up by 8 to 14%. Another learned potential led DFT to a barrier over 0.1 eV lower in 2 of 27 (by 4 to 5%), and to such a deeper minimum in 1 of 28 (by 7% of its binding). Cells about twice as large moved 10 barriers by 0.05 eV on average (1.5% of their mean, but 45% of the smallest), and their binding energies by up to 7%, though the cases that depend most on the k-mesh weren't among them. In 4 cases VASP, on the same structures, differed by up to 0.02 eV in the barrier (at most 8%) and up to 0.13 eV in the binding energy (29% of that one).", "definitions": "A minimum counts if the guest has pulled none of the sheet's atoms from its place and lies within 4.2 Å of the defect's axis, or else only where no other was found. A landing is the lowest such one that an atom dropped from that side relaxed into, which can lie within the sheet, or at which the proposed paths stopped at over 0.5 Å from the middle on that side, if the way from there has the same top. A barrier is the path's top over that landing, so it leaves out the energy to get away again afterwards. The binding energy is the free atom's and the empty sheet's, less that of the deepest minimum that counts, which needn't lie on the path. A height is over the sheet's middle plane, as that lies about the atom. The solid metal is bcc Mo.", "empty_sheet": {"cell": "C60O6", "unstrained_lattice_constant_A": 2.455, "faces_are_alike": true, "widest_straight_channel_radius_to_the_nuclei_A": 2.83, "buckling_A": 0.0, "cell_moment_muB": {"r²SCAN+rVV10": 0.0, "HSE06+rVV10": 0.0, "rev-vdW-DF2": 0.0, "RPBE": 0.0}, "work_function_of_the_upper_face_eV": 4.06, "about": "This is the lowest form that was found from starts near the plain cut. One whose atoms have hopped to other sites could be lower.", "largest_move_as_the_opening_relaxed_A": 0.04}, "free_atom_moment_muB": {"r²SCAN+rVV10": 6.0, "HSE06+rVV10": 6.0, "rev-vdW-DF2": 6.0, "RPBE": 6.0}, "energies": {"barrier_from_above_eV": {"r²SCAN+rVV10": 0.1, "HSE06+rVV10": 0.13, "rev-vdW-DF2": 0.05, "RPBE": 0.26}, "binding_energy_eV": {"r²SCAN+rVV10": 1.99, "HSE06+rVV10": 1.67, "rev-vdW-DF2": 2.47, "RPBE": 1.52}, "top_over_the_free_atom_eV": {"r²SCAN+rVV10": -0.21, "HSE06+rVV10": -0.12, "rev-vdW-DF2": -0.25, "RPBE": 0.44}, "top_over_the_deepest_minimum_eV": {"r²SCAN+rVV10": 1.78, "HSE06+rVV10": 1.55, "rev-vdW-DF2": 2.22, "RPBE": 1.96}, "deepest_minimum_over_the_solid_metal_eV": {"r²SCAN+rVV10": 4.0}, "top_over_the_solid_metal_eV": {"r²SCAN+rVV10": 5.78}, "deepest_minimum_over_an_adatom_on_the_perfect_sheet_eV": {"r²SCAN+rVV10": -1.7, "HSE06+rVV10": -1.4, "rev-vdW-DF2": -2.11, "RPBE": -1.7}, "top_over_an_adatom_on_the_perfect_sheet_eV": {"r²SCAN+rVV10": 0.08, "HSE06+rVV10": 0.14, "rev-vdW-DF2": 0.11, "RPBE": 0.26}}, "agreement": {"barrier_from_above": "The 4 functionals span 0.21 eV (210% of r²SCAN+rVV10's value), and agree on the sign.", "binding_energy": "The 4 functionals span 0.95 eV (48% of r²SCAN+rVV10's value), and agree on the sign.", "top_over_the_free_atom": "The 4 functionals span 0.69 eV (329% of r²SCAN+rVV10's value), and differ in sign."}, "landing_from_above": {"height_A": 1.79, "nearest_neighbours_A": {"O": [3.34, 3.34, 3.34, 3.35, 3.35, 3.35]}, "guest_hirshfeld_moment_muB": 5.7, "guest_bader_charge_e": 0.11, "largest_move_of_a_sheet_atom_A": 0.01, "cell_moment_muB": {"r²SCAN+rVV10": 6.0, "HSE06+rVV10": 6.0, "rev-vdW-DF2": 6.0, "RPBE": 6.0}, "work_function_of_the_upper_face_eV": 3.91}, "deepest_minimum": {"height_A": 0.27, "nearest_neighbours_A": {"O": [1.93, 1.93], "C": [2.01, 2.01]}, "guest_hirshfeld_moment_muB": 1.78, "guest_bader_charge_e": 1.62, "sheet_bonds_opened": ["C–O from 1.39 to 2.53 Å", "C–O from 1.39 to 2.53 Å"], "largest_move_of_a_sheet_atom_A": 0.88, "cell_moment_muB": {"r²SCAN+rVV10": 2.0, "HSE06+rVV10": 2.0, "rev-vdW-DF2": 2.0, "RPBE": 2.0}, "work_function_of_the_upper_face_eV": 4.18}, "top_of_the_path": {"height_A": 0.74, "nearest_neighbours_A": {"O": [2.91, 2.91, 2.91, 2.92, 2.92, 2.92]}, "guest_hirshfeld_moment_muB": 5.14, "guest_bader_charge_e": 0.55, "largest_move_of_a_sheet_atom_A": 0.01, "cell_moment_muB": {"r²SCAN+rVV10": 5.73, "HSE06+rVV10": 5.98, "rev-vdW-DF2": 5.53, "RPBE": 5.49}, "about_the_moments": "On the finer k-mesh r²SCAN+rVV10 gives the cell 5.5 μB, so these moments, and the splitting of any levels, come partly from the coarser one.", "work_function_of_the_upper_face_eV": 3.39, "energy_of_bending_the_sheet_alone_eV": 0.03}, "path": {"about": "From above to below, in r²SCAN+rVV10, without the finer mesh. Energies count from the landing from above, and the images' include the smearing's entropy.", "steps": [{"minimum_eV": 0.0, "height_A": 1.79, "nearest_neighbours_A": {"O": [3.34, 3.34, 3.34, 3.35, 3.35, 3.35]}}, {"hop": "climbed", "top_eV": 0.13, "images_height_A": [1.79, 0.85, 0.74, -0.16, -0.73, -1.22, -1.79], "images_eV": [0.0, 0.11, 0.11, 0.03, 0.11, 0.06, 0.0], "images_cell_moment_muB": [6.0, 5.8, 5.7, 4.3, 5.7, 5.9, 6.0], "its_dips_relaxed": [{"minimum_eV": 0.03, "height_A": 0.0, "nearest_neighbours_A": {"O": [2.8, 2.8, 2.8, 2.81, 2.81, 2.81]}}]}, {"minimum_eV": 0.0, "height_A": -1.79, "nearest_neighbours_A": {"O": [3.34, 3.34, 3.34, 3.35, 3.35, 3.35]}}], "higher_paths_tops_eV": [1.01]}, "structures": {"about": "Cartesian positions in Å, from r²SCAN+rVV10, of the guest and of 24 of the sheet's atoms about its way.", "cell": [[14.728, 0.0, 0.0], [-7.364, 12.755, 0.0], [0.0, 0.0, 14.0]], "empty": ["C -1.21 3.51 0.00", "O 0.00 2.83 0.00", "C 2.43 -2.80 0.00", "C 3.66 -3.53 0.00", "O 2.45 -1.41 0.00", "O 2.45 1.41 0.00", "C 3.64 0.70 0.00", "C 1.21 3.51 0.00", "C 2.43 2.80 0.00", "C 3.64 -0.70 0.00", "C 4.89 -1.40 0.00", "C 4.89 1.40 0.00", "C 3.66 3.53 0.00", "C -3.64 0.70 0.00", "C -1.23 -4.93 0.00", "C -2.43 -2.80 0.00", "C -1.21 -3.51 0.00", "C -3.64 -0.70 0.00", "O -2.45 -1.41 0.00", "O -2.45 1.41 0.00", "C -2.43 2.80 0.00", "C 1.23 -4.93 0.00", "O 0.00 -2.83 0.00", "C 1.21 -3.51 0.00"], "landing_from_above": ["Mo 0.00 0.00 1.78", "C -1.21 3.51 0.00", "O 0.00 2.82 -0.01", "C 2.43 -2.80 0.00", "C 3.66 -3.53 0.00", "O 2.45 -1.41 -0.01", "O 2.45 1.41 -0.01", "C 3.64 0.70 0.00", "C 1.21 3.51 0.00", "C 2.43 2.80 0.00", "C 3.64 -0.70 0.00", "C 4.89 -1.40 0.00", "C 4.89 1.40 0.00", "C 3.66 3.53 0.00", "C -3.64 0.70 0.00", "C -1.23 -4.93 0.00", "C -2.43 -2.80 0.00", "C -1.21 -3.51 0.00", "C -3.64 -0.70 0.00", "O -2.45 -1.41 -0.01", "O -2.45 1.41 -0.01", "C -2.43 2.80 0.00", "C 1.23 -4.93 0.00", "O 0.00 -2.82 -0.01", "C 1.21 -3.51 0.00"], "deepest_minimum": ["Mo -2.07 0.00 0.27", "C -1.17 3.59 -0.11", "O 0.02 2.89 -0.16", "C 2.43 -2.82 -0.07", "C 3.66 -3.54 -0.04", "O 2.42 -1.43 -0.08", "O 2.42 1.43 -0.09", "C 3.61 0.71 -0.04", "C 1.23 3.55 -0.09", "C 2.43 2.82 -0.07", "C 3.61 -0.71 -0.03", "C 4.85 -1.40 0.02", "C 4.85 1.40 0.01", "C 3.66 3.54 -0.04", "C -3.88 0.67 0.84", "C -1.20 -4.99 -0.04", "C -2.35 -2.85 -0.27", "C -1.17 -3.59 -0.12", "C -3.88 -0.67 0.84", "O -2.18 -1.62 -0.78", "O -2.18 1.62 -0.78", "C -2.35 2.85 -0.26", "C 1.25 -4.97 -0.05", "O 0.02 -2.89 -0.16", "C 1.23 -3.55 -0.09"], "top_of_the_path": ["Mo 0.01 0.00 0.73", "C -1.22 3.51 0.00", "O 0.00 2.82 0.00", "C 2.43 -2.81 0.00", "C 3.66 -3.53 0.00", "O 2.44 -1.41 -0.01", "O 2.44 1.41 0.00", "C 3.65 0.70 0.00", "C 1.22 3.51 0.00", "C 2.43 2.81 0.00", "C 3.65 -0.70 0.00", "C 4.89 -1.40 0.00", "C 4.89 1.40 0.00", "C 3.66 3.53 0.00", "C -3.65 0.70 0.00", "C -1.23 -4.94 0.00", "C -2.43 -2.81 0.00", "C -1.22 -3.51 0.00", "C -3.65 -0.70 0.00", "O -2.44 -1.41 0.00", "O -2.44 1.41 0.00", "C -2.43 2.81 0.00", "C 1.23 -4.94 0.00", "O 0.00 -2.82 -0.01", "C 1.22 -3.51 0.00"]}, "run_times": ["relaxation with r²SCAN+rVV10 in our DFT code (2 atoms): 4 s on 8 vCPUs (AMD EPYC).", "starting structures, relaxed by the learned potential PET-MAD-S 1.6 (66 atoms): 47 s on 4 vCPUs (AMD EPYC).", "r²SCAN+rVV10 relaxations in our DFT code, with searches for lower electronic states, 11 runs (66 to 67 atoms): 65 to 360 s each on 16 vCPUs (AMD EPYC).", "a search for resting places and paths, by the learned potential PET-MAD-S 1.6 (67 atoms): 264 s on 8 vCPUs (Intel Xeon).", "r²SCAN+rVV10 climbing elastic band in our DFT code, with a search for lower electronic states at its top, 4 runs (67 atoms): 1,302 to 1,439 s each on 16 vCPUs (AMD EPYC, Intel Xeon).", "single points in our DFT code, with searches for lower electronic states, by r²SCAN+rVV10, rev-vdW-DF2, RPBE, 5 runs (1 to 67 atoms): 38 to 516 s each on 16 vCPUs (AMD EPYC, Intel Xeon).", "HSE06+rVV10 single point in our DFT code, started from r²SCAN+rVV10's, with searches for lower electronic states, 4 runs (1 to 67 atoms): 14 to 33 s each on one H200.", "HSE06+rVV10 single point in our DFT code, started from r²SCAN+rVV10's, with searches for lower electronic states (67 atoms): 1,446 s on 16 vCPUs (AMD EPYC).", "single points in our DFT code, with searches for lower electronic states, by r²SCAN+rVV10 (66 atoms): 45 s on 16 vCPUs (AMD EPYC).", "r²SCAN+rVV10 relaxation of the solid metal in our DFT code (1 atoms): 10 s on 8 vCPUs (AMD EPYC)."]}